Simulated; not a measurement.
{"formula": "Y4Zr3O12", "space_group": "P-1", "property": "point defect", "of": {"defect": "O vacancy", "site": ["O", "2i", 0.1716, 0.4303, 0.5746]}, "method": {"name": "HSE06 supercell at one k-point, with the atoms held where r²SCAN left them after a search in PBEsol, and corrected for its size", "program": "VASP 6.6.1, with our DFT code for the band gap and the permittivities, and pydefect 0.10.1 for the correction", "known_error": "Seven anion vacancies' levels were 0.5 eV from measured ones on average."}, "notes": ["The remaining notes are on the crystal's structure and ground state.", "The gap in r²SCAN is typically 20 to 30% too narrow, by our tests."], "caution": "Some of these results are doubtful; see the notes after them.", "structure": {"cell": {"a": 6.318, "b": 6.37, "c": 6.552, "alpha": 99.88, "beta": 98.48, "gamma": 99.61}, "sites": [["Y", "2i", 0.3027, 0.1345, 0.6097], ["Y", "2i", 0.3871, 0.6996, 0.8659], ["Zr", "1a", 0, 0, 0], ["Zr", "2i", 0.1518, 0.6025, 0.3301], ["O", "2i", 0.0224, 0.6788, 0.8823], ["O", "2i", 0.0787, 0.9126, 0.3046], ["O", "2i", 0.1716, 0.4303, 0.5746], ["O", "2i", 0.3138, 0.0662, 0.9406], ["O", "2i", 0.4114, 0.8115, 0.5657], ["O", "2i", 0.4137, 0.5837, 0.1795]], "relaxed_in": "r²SCAN", "starting_structure": "a calculated one from the Materials Project"}, "values": {"host_band_gap_eV": 5.83, "stable_charges": [2, 1, 0, -2], "further_charges_may_be_stable": true, "transition_levels": [{"charges": "+2/+1", "above_valence_band_eV": 3.91, "below_conduction_band_eV": 1.91}, {"charges": "+1/0", "above_valence_band_eV": 4.2, "below_conduction_band_eV": 1.62}, {"charges": "0/-2", "above_valence_band_eV": 5.18, "below_conduction_band_eV": 0.65}]}, "ground_state": {"method": "r²SCAN", "program": "our DFT code", "energy_above_hull_meV_per_atom": 0, "magnetic_order": "none"}, "notes_on_the_results": {"notes": ["Charges from +2 to −4 were calculated, in a supercell of 76 atoms whose images lie 9.7 Å apart. There, at one mean-value k-point, away from Γ, VASP relaxed 18 defect structures with PBEsol, and then, with r²SCAN, the best at each charge that the defect held. A relaxation stops, often at its first step in the second functional, once it is predicted to gain under 4 meV more in the first or 8 meV in the second, and that gain is counted. One that runs out of steps may have up to 50 meV left. The size correction (after Kumagai and Oba) uses a static permittivity of 17 to 22 by axis. Of three sites it is on the one that is lowest at a charge of +2, by 0.33 and 0.56 eV in PBEsol. Its other charges were started only there, and on another site its levels may differ. Of the six sites that O has, only three were calculated.", "VASP then ran HSE06 on seven of the defect's structures and on the perfect cell, with the atoms held. Those are the states that were stable in r²SCAN or might become so, and the hybrid hasn't tested any other charge. The valence-band top is the perfect cell's highest level, moved by r²SCAN's step from its k-point to the true top, and the gap of 5.8 eV is HSE06's by our DFT code.", "The study in r²SCAN has these doubts. A charge more negative than −2 would be unusual for this defect, and isn't counted. Whether a charge more negative than −2 is stable isn't known, since that turns on an energy that this method can't give. The hybrid ran only on its structures, so a level beside a charge of −3 isn't settled here either.", "As the Fermi level rises through the gap, the defect's charge seems to go from +2 to +1, then 0, then −2, then −3, then −4. (+2/+1) lies 3.91 eV above the valence-band top and 1.91 eV below the conduction-band bottom. (+1/0) lies 4.20 eV above the valence-band top and 1.62 eV below the conduction-band bottom. (0/−2) lies 5.18 eV above the valence-band top and 0.65 eV below the conduction-band bottom. It takes more than one electron at once, but there the charge −1 lies 0.04 eV higher, so near that a negative U isn't shown. (−2/−3) isn't settled, and came out 5.44 eV above the valence-band top and 0.39 eV below the conduction-band bottom. (−3/−4) isn't settled, and came out 5.61 eV above the valence-band top and 0.22 eV below the conduction-band bottom.", "Counting from the valence-band top, the study from r²SCAN's energies, in the same gap, has (+2/+1) at 3.85 eV; (+1/0) at 4.23 eV; (0/−1) at 5.06 eV; (−1/−2) at 5.10 eV; (−2/−3) at 5.37 eV; (−3/−4) at 5.56 eV. Not all of that study's levels are settled.", "At a charge of +2, its 2 nearest Zr (at first 2.09 to 2.21 Å away) move by 0.1 to 0.5 Å outwards, and its 2 nearest Y (at first 2.21 to 2.40 Å away) move about 0.1 Å outwards. At a charge of +1, with one unpaired electron and 73% of the atoms' spin on two Y and two Zr, its 2 nearest Zr (at first 2.09 to 2.21 Å away) move by up to 0.4 Å outwards, and its 2 nearest Y (at first 2.21 to 2.40 Å away) move by under 0.05 Å on average. At a charge of 0, its 2 nearest Zr (at first 2.09 to 2.21 Å away) move by under 0.05 Å on average, and its 2 nearest Y (at first 2.21 to 2.40 Å away) move by under 0.05 Å on average. At a charge of −2, its 2 nearest Zr (at first 2.09 to 2.21 Å away) move about 0.1 Å inwards, and its 2 nearest Y (at first 2.21 to 2.40 Å away) move about 0.05 Å inwards. At a charge of −3, with one unpaired electron and 43% of the atoms' spin on one Zr, its 2 nearest Zr (at first 2.09 to 2.21 Å away) move by up to 0.2 Å inwards, and its 2 nearest Y (at first 2.21 to 2.40 Å away) move about 0.05 Å inwards.", "That near the conduction-band bottom, and at so high a charge, (−3/−4) may not lie in the gap at all, given the error of the correction for the cell's size. At a charge of −3 or −4 the defect has more electrons than its kind usually holds. The extra electrons may be trapped on the host's atoms beside it, and no run shows whether they would be lower if trapped far away.", "HSE06 often makes so wide a gap too narrow, by a few tenths of an eV or, in the widest, by over 2 eV, so levels may lie further from one edge or both than is given, and one just inside the true gap may be missed."]}, "run_times": {"this_property": ["Our DFT code, r²SCAN single point (19 atoms, 48 k-points): 14 s on 4 vCPUs (Intel Xeon).", "Our DFT code, HSE06 single point with band energies (19 atoms, 3×3×3 k-mesh, bands at 8 k-points): 1.9 min on 16 vCPUs (Intel Xeon).", "Our DFT code, r²SCAN single point with band energies (19 atoms, 100 k-points, bands at 4 k-points): 33 s on 4 vCPUs (Intel Xeon Platinum 8488C).", "Our DFT code, r²SCAN DFPT Γ-point phonons, permittivity and Born charges with their ground state (19 atoms, 48 k-points, further k-points of its own for the field's response): 32 s on 16 vCPUs (AMD EPYC).", "pydefect, finite-size charge corrections, 28 runs: 2 to 4 s each on 4 vCPUs (AMD EPYC), summing to 65 s.", "Its runs, timed or not, include those on the perfect crystal, and the semilocal search for the defect's structures."]}}